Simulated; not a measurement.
{"formula": "CsTlSe", "space_group": "P4/nmm", "property": "relaxed structure and formation energy", "method": {"name": "r²SCAN+rVV10", "program": "our DFT code"}, "notes": ["A learned potential took the relaxation's first steps, and DFT finished it. No distortion of lower symmetry was looked for, except any that an order of spins or orbitals brings, so the crystal may be unstable against one.", "The values with spin–orbit coupling rest on a further run, with no atom moved. All the others leave it out. In our tests on six compounds, our DFT code and VASP differed by 0.01 eV per atom on average in the coupling's effect on the formation energy.", "The hull is built from a list of measured and predicted phases of these elements, in the same method. Most of those were relaxed by a learned potential and then loosely by DFT, which in a few left the potential's cell as it was.", "Without spin–orbit coupling, which lowers free atoms of Tl, Pb, Bi and Po, the cohesive energy is too high.", "The formation energy is relative to bcc Cs, hcp Tl and trigonal Se.", "The gap in r²SCAN+rVV10 is typically 20 to 30% too narrow, by our tests."], "values": {"formation_energy_eV_per_atom": -0.87, "energy_above_hull_meV_per_atom": 76, "cohesive_energy_eV_per_atom": 2.81, "band_gap_eV": 1.27, "gap_is_direct": true, "least_direct_gap_eV": 1.27, "density_g_per_cm3": 6.14, "volume_Å3_per_atom": 37.5, "magnetic_order": "none", "formation_energy_with_spin_orbit_eV_per_atom": -0.838, "band_gap_with_spin_orbit_eV": 1.24, "least_direct_gap_with_spin_orbit_eV": 1.24, "dimensions_of_bonding": 3, "is_polar": false, "nearest_neighbours_Å": {"Tl–Se": 3.24, "Cs–Se": 3.6}, "neighbours": {"Cs": "5 Se (1 at 3.60 and 4 at 3.76 Å) and 4 Tl at 3.92 Å", "Tl": "4 Se at 3.24 Å, 4 Tl at 3.63 Å and 4 Cs at 3.92 Å [TlSe₄ tetrahedron, angles 105 to 112°]", "Se": "4 Tl at 3.24 Å and 5 Cs (1 at 3.60 and 4 at 3.76 Å)"}, "lowest_mixture_of_other_formulas": [{"formula": "Cs9Tl2Se7", "space_group": "P1", "share_of_atoms": 0.545, "formation_energy_eV_per_atom": -1.185, "structure_is_by_analogy": true}, {"formula": "CsTl3Se2", "space_group": "C2/m", "share_of_atoms": 0.364, "formation_energy_eV_per_atom": -0.672, "structure_is_from": "Alexandria"}, {"formula": "Tl", "share_of_atoms": 0.091}], "energy_above_that_mixture_meV_per_atom": 21}, "structure": {"origin_choice": 2, "cell": {"a": 5.135, "c": 8.534}, "sites": [["Cs", "2c", 0.25, 0.25, 0.3469], ["Tl", "2a", 0.75, 0.25, 0], ["Se", "2c", 0.25, 0.25, 0.7683]], "relaxed_in": "r²SCAN+rVV10", "before_relaxation": {"source": "a calculated one, made by putting other elements into a structure from the Materials Project or the Crystallography Open Database and relaxing it with the learned potential PET-OMat", "space_group": "P4/nmm", "origin_choice": 2, "cell": {"a": 5.287, "c": 8.651}, "sites": [["Cs", "2c", 0.25, 0.25, 0.3488], ["Tl", "2a", 0.75, 0.25, 0], ["Se", "2c", 0.25, 0.25, 0.772]]}}, "notes_on_the_results": {"notes": ["Through its 4 Se, Tl shares edges with 4 Tl, and corners with 4 Tl (Tl–Se–Tl 105°). That count leaves out Cs.", "The crystal lies 76 meV per atom above another structure of this formula, one from our own calculations in space group C2/m. That structure has a formation energy of −0.945 eV per atom and 37.0 Å³ per atom, and is listed with 6 atoms in its primitive cell. On its own mesh of k-points, that structure's gap is 1.6 eV in r²SCAN+rVV10.", "No moments survive from a start with parallel spins.", "The band gap is direct, at M."], "on_the_method": {"known_error": "On compounds with a large volume per atom in our tests, it missed measured formation enthalpies by 0.06 eV per atom and volumes by 1.7% on average. Its competing phases and elements may have used any of our builds. Put on one zero, their energies agreed within 0.13 meV per atom in nine of ten, but about one magnetic run in fifty ended in another state."}}, "run_times": {"relaxation_and_ground_state": ["The learned potential PET-MAD, first guess at the structure, which DFT may not use (6 atoms): 14 s on 4 vCPUs (Intel Xeon).", "Our DFT code, r²SCAN+rVV10 single point, 2 runs (6 atoms): 6 s (75 k-points, spin-polarised) and 8 s (36 k-points) on 4 vCPUs.", "Our DFT code, r²SCAN+rVV10 relaxation, 2 runs (6 atoms): 10 s (150 k-points, 2 steps) and 14 s (75 k-points, 6 steps) on 4 vCPUs (Intel Xeon 6975P-C).", "Our DFT code, r²SCAN+rVV10 single point with band energies, 2 runs (6 atoms, 75 k-points): 5 s (bands at 3 k-points) and 12 s (bands at 47 k-points) on 4 vCPUs (Intel Xeon).", "Our DFT code, r²SCAN+rVV10+SOC single point with band energies (6 atoms, 36 k-points, bands at 10 k-points): 11 s on 4 vCPUs (Intel Xeon 6975P-C).", "Together these used 5.3 vCPU-minutes."]}}